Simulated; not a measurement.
{"formula": "Pm3AuO6", "space_group": "P-1", "property": "band gap", "method": {"name": "HSE06, without phonons or spin–orbit coupling, but for the values that name the coupling", "program": "our DFT code", "known_error": "In our one test on a compound with trivalent Cu, Ag or Au, the mixed-valent AgO, HSE06's gap was a few tenths of an eV narrower than the measured one, though it often overstates other metals' gaps between d levels."}, "notes": ["If this gap lies between the filled and the empty d levels of Au, excitations within that shell can absorb light far below it.", "Real 4f levels can lie within the gap, and absorb light below it.", "Coordinates of k are in the reciprocal axes of the conventional cell.", "The remaining notes are on the crystal's structure and ground state.", "Pm is calculated as trivalent, with its 4f electrons held in the core, so their moment and levels are left out. Its PAW file is pslibrary's, regenerated with an added f projector that was set by agreement with VASP.", "The ground state's values with spin–orbit coupling are our DFT code's without it, plus the changes that VASP finds in r²SCAN, since our DFT code can't add it with our PAW files that hold 4f electrons in the core."], "values": {"band_gap_eV": 3.45, "gap_type": "direct", "valence_top_at": "zone-boundary point k = (0, 0.5, −0.5)", "conduction_bottom_at": "zone-boundary point k = (0, 0.5, −0.5)", "least_direct_gap_eV": 3.45, "band_gap_with_spin_orbit_eV": 3.42, "least_direct_gap_with_spin_orbit_eV": 3.45}, "structure": {"cell": {"a": 3.774, "b": 5.659, "c": 7.086, "alpha": 90.95, "beta": 103.1, "gamma": 91.03}, "sites": [["Pm", "1a", 0, 0, 0], ["Pm", "2i", 0.3896, 0.4721, 0.7327], ["Au", "1b", 0, 0, 0.5], ["O", "2i", 0.1294, 0.7898, 0.2978], ["O", "2i", 0.1528, 0.2955, 0.38], ["O", "2i", 0.4852, 0.7446, 0.9814]], "relaxed_in": "r²SCAN", "starting_structure": "a guess, made by putting other elements into another crystal's structure, and relaxing or resizing it with learned potentials"}, "ground_state": {"method": "r²SCAN", "program": "our DFT code", "energy_above_hull_meV_per_atom": 0, "band_gap_eV": 2.23, "band_gap_with_spin_orbit_eV": 2.21, "magnetic_order_without_4f_moments": "none"}, "notes_on_the_results": {"notes": ["The gap with spin–orbit coupling is HSE06's, less the 0.03 eV that the coupling takes from the gap in VASP's r²SCAN on this structure. That is only an estimate. The least direct gap with it is estimated in the same way. The coupling can't be added in our DFT code, since our PAW files with 4f electrons in the core are only scalar-relativistic.", "In hindsight, the test on AgO probably shows no error of HSE06's."]}, "run_times": {"this_property": ["Our DFT code, HSE06 single point with band energies (10 atoms, 72 k-points, bands at 6 k-points): 1.9 min on 16 vCPUs (Intel Xeon)."]}}